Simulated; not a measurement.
{"material": "amorphous Zr₀.₇Er₀.₃O₁.₈₅ on Si", "family": "amorphous insulators on silicon, germanium and other cubic channels", "design": {"channel": "Si", "host": "Zr", "guest": "Er", "share": 0.3, "nitrogen": 0}, "what": "one periodic stack of amorphous Zr₀.₇Er₀.₃O₁.₈₅ and Si(001), with two interfaces", "formula": "Er12Zr28O90Si88", "method": "A stack is periodic, with two abrupt interfaces on Si(001), and has no native oxide, interlayer, hydrogen or fixed charge. The insulator has just enough extra anions to take the electrons of the faces' cut bonds. The insulator was melted and quenched between the faces by the learned potential PET-MAD, with every mass set to 25 u, under restraints that keep the channel whole, its back bonds free of anions, the anions apart and the film unpolarised. Then r²SCAN relaxed it for up to about eight steps at one k-point, with the channel's inner planes held, and lined up the two sides by the potentials at their atoms. The insulator's edges are medians over 6 cells of the glass alone, which PET-MAD quenched and r²SCAN relaxed. They are from PBE0 with 1/ε∞ of exact exchange, in one snapshot of PET-MAD's zero-point and 300 K vibrations. The channel's edges are HSE06's at r²SCAN's lattice, with the valence edge raised as spin–orbit coupling raises r²SCAN's. The code is our DFT code, but for the channel's lattice and spin–orbit shift and the glass's ε∞, which are VASP's.", "check_against_measurements": {"summary": "This method failed its check, against internal photoemission from one group on 12 channels and photoemission from seven groups on silicon. Between channels, a change in the insulator's conduction edge over the channel's valence edge was 0.68 eV off (root mean square), where 0.5 was allowed and predicting no change gives 0.70. A change of insulator was 0.69 eV off for electrons, against 0.64, and 0.87 for holes, against 0.92. Without silica, both were about twice as far off as predicting no change. Against internal photoemission, the conduction edges of insulators other than silica lay 0.5 eV too low on silicon, on average, and 0.5 eV too high on germanium. Barriers for holes were 0.7 eV too high on average, and Al₂O₃'s and HfO₂'s on silicon 0.9 to 2.3 eV too high. Nine of the alloy channels weren't compared, SiGe among them. The channel's gap, which the barrier for electrons subtracts, is unchecked, as are the density, the permittivity and the bonds.", "properties": {}}, "known_limit": "Where our DFT code holds a lanthanide's 4f shell in the core, it uses pslibrary's PAW files with an added f projector. That projector was set by agreement with VASP, so a repeat in VASP isn't wholly independent.", "caveats": ["The potential feels no long-range field, and it sets where the ions near the interface end up, and so the interface's dipole. Melting eight pairs again in r²SCAN moved their mean barriers by up to 0.7 eV, and the standard errors leave that out.", "A stack has a gap if r²SCAN gives it over 0.3 eV at its one k-point. The others are averaged in, and the mean is unsound if they are the majority.", "The learned potential treated Er as Y. DFT has Er with its 4f shell in the core, so the edges leave out any 4f levels.", "By our own rule, a cell is partly crystallised if its cations' strongest Bragg peak is over half a perfect crystal's. Glassy ones have 0.15 to 0.4 of it, and some lie between.", "The hybrid's gaps of these glasses can miss those of real films by about 2 eV either way. Silica's is 9.9 eV against a measured 8.9 (Afanas'ev and Stesmans, 2000)."], "why_null": "On silicon, melts by this potential put the conduction edges of Al₂O₃, AlN and ZrO₂ 0.9 to 1.7 eV below those from internal photoemission, so such melts' barriers are left null where the cations are mostly Al or mostly Zr.", "against_photoemission": "This very pair wasn't compared. In the check's ZrO₂ on Si, the insulator's conduction edge over the channel's valence edge is 0.57 eV below the median of 3 series of measurements (whose values span 1.0 eV), and the barrier for holes is 0.30 eV above the median of 3 series of measurements (whose values span 0.6 eV). This design may miss by another amount.", "this_stack": {"electron_barrier_ev": null, "hole_barrier_ev": null, "r2scan_gap_at_one_k_point_ev": 1.329}, "mean_of_all_stacks": {"electron_barrier_ev": null, "hole_barrier_ev": null, "percent_with_a_gap": 90.0}, "partly_crystallised": false, "strongest_bragg_peak_of_the_cations": 0.467, "mean_atom_of_the_channel_faces": {"bonds_to_insulator_anions": 2.0, "bonds_to_insulator_cations": 0.0, "bonds_along_the_face": 0.0, "share_with_under_four_bonds": 0.0}, "largest_force_left_ev_angstrom": 0.074, "quench_ps": 13.8, "structure_from_learned_potential": {"lattice_angstrom": [[10.88, 0.0, 0.0], [0.0, 10.88, 0.0], [0.0, 0.0, 30.336]], "sites_fractional": [["Si", 0.9935, 0.9801, 0.4475], ["Si", 0.2817, 0.2628, 0.4484], ["Si", 0.9777, 0.4818, 0.4523], ["Si", 0.2799, 0.7786, 0.451], ["Si", 0.4937, 0.9914, 0.449], ["Si", 0.7762, 0.2679, 0.452], ["Si", 0.4939, 0.4667, 0.4472], ["Si", 0.7824, 0.7652, 0.4495], ["Si", 0.1307, 0.3781, 0.4086], ["Si", 0.3826, 0.1245, 0.4021], ["Si", 0.1336, 0.8724, 0.4036], ["Si", 0.38, 0.6218, 0.4084], ["Si", 0.6376, 0.3697, 0.403], ["Si", 0.8824, 0.1268, 0.406], ["Si", 0.6332, 0.8739, 0.4069], ["Si", 0.879, 0.6202, 0.4036], ["Si", 0.0068, 0.2529, 0.3608], ["Si", 0.2523, 0.0016, 0.3584], ["Si", 0.0032, 0.7488, 0.3592], ["Si", 0.2502, 0.5037, 0.361], ["Si", 0.5054, 0.2513, 0.3582], ["Si", 0.7527, 0.003, 0.3605], ["Si", 0.5031, 0.7489, 0.3613], ["Si", 0.7512, 0.5023, 0.3582], ["Si", 0.125, 0.125, 0.3138], ["Si", 0.375, 0.375, 0.3138], ["Si", 0.125, 0.625, 0.3138], ["Si", 0.375, 0.875, 0.3138], ["Si", 0.625, 0.125, 0.3138], ["Si", 0.875, 0.375, 0.3138], ["Si", 0.625, 0.625, 0.3138], ["Si", 0.875, 0.875, 0.3138], ["Si", 0.0, 0.0, 0.269], ["Si", 0.25, 0.25, 0.269], ["Si", 0.0, 0.5, 0.269], ["Si", 0.25, 0.75, 0.269], ["Si", 0.5, 0.0, 0.269], ["Si", 0.75, 0.25, 0.269], ["Si", 0.5, 0.5, 0.269], ["Si", 0.75, 0.75, 0.269], ["Si", 0.125, 0.375, 0.2241], ["Si", 0.375, 0.125, 0.2241], ["Si", 0.125, 0.875, 0.2241], ["Si", 0.375, 0.625, 0.2241], ["Si", 0.625, 0.375, 0.2241], ["Si", 0.875, 0.125, 0.2241], ["Si", 0.625, 0.875, 0.2241], ["Si", 0.875, 0.625, 0.2241], ["Si", 0.0, 0.25, 0.1793], ["Si", 0.25, 0.0, 0.1793], ["Si", 0.0, 0.75, 0.1793], ["Si", 0.25, 0.5, 0.1793], ["Si", 0.5, 0.25, 0.1793], ["Si", 0.75, 0.0, 0.1793], ["Si", 0.5, 0.75, 0.1793], ["Si", 0.75, 0.5, 0.1793], ["Si", 0.125, 0.125, 0.1345], ["Si", 0.375, 0.375, 0.1345], ["Si", 0.125, 0.625, 0.1345], ["Si", 0.375, 0.875, 0.1345], ["Si", 0.625, 0.125, 0.1345], ["Si", 0.875, 0.375, 0.1345], ["Si", 0.625, 0.625, 0.1345], ["Si", 0.875, 0.875, 0.1345], ["Si", 0.999, 0.0013, 0.09], ["Si", 0.2487, 0.2502, 0.0893], ["Si", 0.9989, 0.5053, 0.0876], ["Si", 0.2456, 0.7466, 0.09], ["Si", 0.5032, 0.0028, 0.0894], ["Si", 0.7445, 0.2504, 0.0886], ["Si", 0.4987, 0.5005, 0.089], ["Si", 0.753, 0.7463, 0.0885], ["Si", 0.1196, 0.3716, 0.0444], ["Si", 0.3793, 0.1305, 0.0445], ["Si", 0.1183, 0.8697, 0.0458], ["Si", 0.3668, 0.62, 0.0448], ["Si", 0.6184, 0.3758, 0.0422], ["Si", 0.871, 0.1224, 0.0454], ["Si", 0.628, 0.8735, 0.0456], ["Si", 0.8766, 0.629, 0.0385], ["Si", 0.9707, 0.2675, 0.0009], ["Si", 0.2696, 0.9768, 0.0085], ["Si", 0.9816, 0.7806, 0.9916], ["Si", 0.2596, 0.4758, 0.9987], ["Si", 0.478, 0.2706, 0.9939], ["Si", 0.7679, 0.9806, 0.9995], ["Si", 0.4737, 0.7709, 0.0058], ["Si", 0.7622, 0.4806, 0.9978], ["O", 0.9797, 0.2732, 0.6408], ["O", 0.5661, 0.0966, 0.8431], ["O", 0.7853, 0.9724, 0.8673], ["Zr", 0.3193, 0.3783, 0.9039], ["Zr", 0.4485, 0.7539, 0.741], ["Er", 0.4136, 0.1999, 0.8139], ["Zr", 0.764, 0.3808, 0.7757], ["O", 0.1252, 0.7479, 0.6585], ["O", 0.5733, 0.729, 0.6118], ["O", 0.7448, 0.4704, 0.5594], ["Zr", 0.916, 0.8492, 0.8885], ["Er", 0.0154, 0.2925, 0.892], ["O", 0.7725, 0.8098, 0.7899], ["Er", 0.4444, 0.4048, 0.7178], ["O", 0.5399, 0.5046, 0.4965], ["O", 0.5839, 0.3777, 0.7839], ["O", 0.779, 0.0039, 0.5644], ["Zr", 0.127, 0.1322, 0.5432], ["Er", 0.9082, 0.6543, 0.7876], ["O", 0.6979, 0.045, 0.7588], ["O", 0.5212, 0.5188, 0.5801], ["O", 0.372, 0.6964, 0.8098], ["O", 0.8096, 0.5107, 0.7357], ["O", 0.4889, 0.8987, 0.7836], ["O", 0.4909, 0.5822, 0.753], ["Zr", 0.1528, 0.614, 0.7167], ["O", 0.2501, 0.7565, 0.7356], ["O", 0.0953, 0.5443, 0.7743], ["O", 0.9843, 0.731, 0.7254], ["O", 0.3656, 0.3732, 0.9787], ["O", 0.7448, 0.2369, 0.5966], ["O", 0.3427, 0.552, 0.8775], ["Zr", 0.6273, 0.3918, 0.6183], ["O", 0.7051, 0.0163, 0.6651], ["Er", 0.1609, 0.6045, 0.5411], ["Er", 0.806, 0.9002, 0.7239], ["O", 0.0228, 0.2138, 0.9557], ["O", 0.5341, 0.5046, 0.6627], ["O", 0.5269, 0.7542, 0.5269], ["O", 0.3186, 0.7703, 0.5874], ["O", 0.2747, 0.4823, 0.5069], ["O", 0.0528, 0.7564, 0.5759], ["Zr", 0.5577, 0.88, 0.6497], ["Zr", 0.1311, 0.3639, 0.793], ["O", 0.2884, 0.0267, 0.835], ["Er", 0.9535, 0.6494, 0.6293], ["O", 0.7883, 0.7131, 0.8985], ["O", 0.8884, 0.8732, 0.4616], ["O", 0.4131, 0.769, 0.6729], ["Zr", 0.4499, 0.5163, 0.8206], ["Zr", 0.891, 0.3696, 0.5794], ["Er", 0.8828, 0.0831, 0.624], ["O", 0.2717, 0.0096, 0.5682], ["O", 0.0416, 0.011, 0.497], ["O", 0.5059, 0.2617, 0.568], ["O", 0.5221, 0.7122, 0.9604], ["O", 0.5171, 0.9927, 0.5871], ["O", 0.8028, 0.4561, 0.6402], ["O", 0.4485, 0.3464, 0.8604], ["O", 0.2067, 0.9943, 0.6645], ["Zr", 0.6445, 0.1195, 0.5484], ["Zr", 0.2087, 0.0194, 0.9006], ["O", 0.034, 0.9979, 0.585], ["O", 0.0311, 0.7573, 0.9409], ["Zr", 0.6624, 0.9457, 0.8158], ["O", 0.5219, 0.2316, 0.9454], ["O", 0.8347, 0.49, 0.823], ["O", 0.7514, 0.2707, 0.7144], ["Zr", 0.796, 0.4863, 0.8895], ["O", 0.0333, 0.2184, 0.8249], ["Zr", 0.9048, 0.3752, 0.692], ["O", 0.3742, 0.8774, 0.9929], ["Zr", 0.1713, 0.8789, 0.6092], ["Zr", 0.6159, 0.1392, 0.7057], ["Er", 0.6669, 0.1522, 0.9026], ["O", 0.9766, 0.2327, 0.5496], ["O", 0.7996, 0.3021, 0.8877], ["O", 0.7051, 0.04, 0.9574], ["O", 0.0473, 0.495, 0.6758], ["O", 0.0174, 0.5574, 0.495], ["O", 0.23, 0.2013, 0.493], ["Zr", 0.3017, 0.1089, 0.7128], ["Zr", 0.4171, 0.6202, 0.6301], ["O", 0.278, 0.2622, 0.6741], ["O", 0.7084, 0.524, 0.9498], ["O", 0.9736, 0.3338, 0.7521], ["O", 0.2889, 0.518, 0.6814], ["O", 0.2035, 0.0259, 0.9647], ["O", 0.2231, 0.2568, 0.5875], ["Zr", 0.3827, 0.8529, 0.8397], ["O", 0.6196, 0.8169, 0.7083], ["O", 0.8741, 0.8844, 0.9783], ["O", 0.8092, 0.726, 0.5868], ["O", 0.8763, 0.3744, 0.4664], ["O", 0.7141, 0.2077, 0.4956], ["O", 0.2071, 0.5111, 0.95], ["O", 0.9899, 0.9696, 0.763], ["O", 0.4574, 0.1877, 0.7423], ["Zr", 0.6635, 0.6475, 0.5541], ["O", 0.7614, 0.7228, 0.5003], ["O", 0.527, 0.0269, 0.5006], ["O", 0.6065, 0.5558, 0.8633], ["O", 0.3253, 0.4083, 0.7836], ["O", 0.2212, 0.9832, 0.7512], ["O", 0.4533, 0.035, 0.6766], ["O", 0.5428, 0.2645, 0.6593], ["Er", 0.1384, 0.621, 0.8922], ["O", 0.0365, 0.4889, 0.5908], ["Zr", 0.4112, 0.4176, 0.5369], ["Zr", 0.1791, 0.3908, 0.6338], ["Er", 0.9045, 0.8602, 0.5407], ["O", 0.4098, 0.3411, 0.4632], ["O", 0.8644, 0.3714, 0.9885], ["Zr", 0.0992, 0.8884, 0.7113], ["O", 0.0028, 0.7364, 0.8486], ["O", 0.2918, 0.4994, 0.5952], ["O", 0.216, 0.2015, 0.7706], ["O", 0.2659, 0.8401, 0.8913], ["O", 0.0495, 0.9957, 0.8701], ["O", 0.159, 0.4145, 0.8592], ["O", 0.3817, 0.8919, 0.4628], ["O", 0.9503, 0.9444, 0.6732], ["Er", 0.3867, 0.1464, 0.6128], ["Zr", 0.6094, 0.6961, 0.9045], ["O", 0.24, 0.2091, 0.8952], ["Zr", 0.1065, 0.0608, 0.8017], ["Zr", 0.408, 0.876, 0.5382], ["O", 0.9689, 0.4955, 0.9035], ["O", 0.2447, 0.7617, 0.5026], ["O", 0.5518, 0.837, 0.8671]]}, "structure_after_r2scan": {"lattice_angstrom": [[10.88, 0.0, 0.0], [0.0, 10.88, 0.0], [0.0, 0.0, 30.336]], "sites_fractional": [["Si", 0.9914, 0.9806, 0.4474], ["Si", 0.2785, 0.2649, 0.448], ["Si", 0.9754, 0.4834, 0.4516], ["Si", 0.2763, 0.7789, 0.4506], ["Si", 0.4898, 0.9918, 0.4483], ["Si", 0.7748, 0.2694, 0.4514], ["Si", 0.4913, 0.4693, 0.4465], ["Si", 0.7799, 0.7679, 0.4491], ["Si", 0.1286, 0.3795, 0.4085], ["Si", 0.3797, 0.1258, 0.4021], ["Si", 0.1308, 0.8727, 0.4035], ["Si", 0.3775, 0.6231, 0.4082], ["Si", 0.636, 0.3713, 0.403], ["Si", 0.8809, 0.1274, 0.4061], ["Si", 0.6311, 0.8755, 0.4068], ["Si", 0.8766, 0.6219, 0.4036], ["Si", 0.0059, 0.2529, 0.3605], ["Si", 0.2516, 0.0009, 0.3582], ["Si", 0.002, 0.7486, 0.3589], ["Si", 0.2495, 0.5033, 0.3606], ["Si", 0.5045, 0.2515, 0.3581], ["Si", 0.7524, 0.0031, 0.3602], ["Si", 0.5021, 0.7492, 0.361], ["Si", 0.7508, 0.5023, 0.3578], ["Si", 0.125, 0.125, 0.3138], ["Si", 0.375, 0.375, 0.3138], ["Si", 0.125, 0.625, 0.3138], ["Si", 0.375, 0.875, 0.3138], ["Si", 0.625, 0.125, 0.3138], ["Si", 0.875, 0.375, 0.3138], ["Si", 0.625, 0.625, 0.3138], ["Si", 0.875, 0.875, 0.3138], ["Si", 0.0, 0.0, 0.269], ["Si", 0.25, 0.25, 0.269], ["Si", 0.0, 0.5, 0.269], ["Si", 0.25, 0.75, 0.269], ["Si", 0.5, 0.0, 0.269], ["Si", 0.75, 0.25, 0.269], ["Si", 0.5, 0.5, 0.269], ["Si", 0.75, 0.75, 0.269], ["Si", 0.125, 0.375, 0.2241], ["Si", 0.375, 0.125, 0.2241], ["Si", 0.125, 0.875, 0.2241], ["Si", 0.375, 0.625, 0.2241], ["Si", 0.625, 0.375, 0.2241], ["Si", 0.875, 0.125, 0.2241], ["Si", 0.625, 0.875, 0.2241], ["Si", 0.875, 0.625, 0.2241], ["Si", 0.0, 0.25, 0.1793], ["Si", 0.25, 0.0, 0.1793], ["Si", 0.0, 0.75, 0.1793], ["Si", 0.25, 0.5, 0.1793], ["Si", 0.5, 0.25, 0.1793], ["Si", 0.75, 0.0, 0.1793], ["Si", 0.5, 0.75, 0.1793], ["Si", 0.75, 0.5, 0.1793], ["Si", 0.125, 0.125, 0.1345], ["Si", 0.375, 0.375, 0.1345], ["Si", 0.125, 0.625, 0.1345], ["Si", 0.375, 0.875, 0.1345], ["Si", 0.625, 0.125, 0.1345], ["Si", 0.875, 0.375, 0.1345], ["Si", 0.625, 0.625, 0.1345], ["Si", 0.875, 0.875, 0.1345], ["Si", 0.9984, 0.0012, 0.0898], ["Si", 0.2487, 0.2503, 0.0889], ["Si", 0.9992, 0.5044, 0.087], ["Si", 0.2444, 0.7473, 0.0896], ["Si", 0.5024, 0.0037, 0.0891], ["Si", 0.7435, 0.2512, 0.0886], ["Si", 0.4974, 0.501, 0.0888], ["Si", 0.7523, 0.7473, 0.0883], ["Si", 0.1174, 0.3683, 0.043], ["Si", 0.3789, 0.1315, 0.0434], ["Si", 0.1175, 0.8709, 0.0448], ["Si", 0.3653, 0.6204, 0.044], ["Si", 0.617, 0.3764, 0.0417], ["Si", 0.8684, 0.1218, 0.0455], ["Si", 0.6258, 0.8733, 0.0452], ["Si", 0.876, 0.6297, 0.0379], ["Si", 0.9658, 0.2636, 0.9995], ["Si", 0.2689, 0.9779, 0.0078], ["Si", 0.9789, 0.7824, 0.9913], ["Si", 0.2566, 0.4764, 0.9986], ["Si", 0.4769, 0.2731, 0.9929], ["Si", 0.7646, 0.9817, 0.9994], ["Si", 0.4719, 0.7715, 0.0051], ["Si", 0.7616, 0.4807, 0.9979], ["O", 0.9697, 0.2755, 0.6408], ["O", 0.5683, 0.111, 0.8419], ["O", 0.7816, 0.9784, 0.8667], ["Zr", 0.309, 0.3895, 0.9035], ["Zr", 0.442, 0.7631, 0.7405], ["Er", 0.4217, 0.2132, 0.8117], ["Zr", 0.7528, 0.3927, 0.774], ["O", 0.1099, 0.7522, 0.6579], ["O", 0.5686, 0.732, 0.6114], ["O", 0.738, 0.4732, 0.5587], ["Zr", 0.9126, 0.8537, 0.8878], ["Er", 0.0073, 0.3008, 0.8922], ["O", 0.7672, 0.8181, 0.7884], ["Er", 0.4326, 0.412, 0.7178], ["O", 0.5356, 0.5079, 0.4961], ["O", 0.57, 0.3822, 0.7828], ["O", 0.7744, 0.0067, 0.564], ["Zr", 0.1231, 0.1345, 0.5427], ["Er", 0.8991, 0.6612, 0.787], ["O", 0.695, 0.0534, 0.7567], ["O", 0.5142, 0.522, 0.5797], ["O", 0.3721, 0.713, 0.8092], ["O", 0.8013, 0.5222, 0.7345], ["O", 0.4855, 0.9135, 0.7812], ["O", 0.4786, 0.5884, 0.7515], ["Zr", 0.1422, 0.6222, 0.7152], ["O", 0.2437, 0.7617, 0.7341], ["O", 0.0807, 0.55, 0.7721], ["O", 0.9767, 0.7422, 0.7269], ["O", 0.3647, 0.3769, 0.9776], ["O", 0.7388, 0.2396, 0.5958], ["O", 0.3241, 0.5626, 0.8747], ["Zr", 0.6208, 0.3952, 0.6175], ["O", 0.6986, 0.0223, 0.6636], ["Er", 0.1542, 0.6072, 0.5399], ["Er", 0.798, 0.9081, 0.7228], ["O", 0.0061, 0.2068, 0.953], ["O", 0.5251, 0.5052, 0.6624], ["O", 0.5196, 0.7585, 0.5274], ["O", 0.3118, 0.7753, 0.5878], ["O", 0.2715, 0.4901, 0.5056], ["O", 0.047, 0.7583, 0.5745], ["Zr", 0.5508, 0.8856, 0.6485], ["Zr", 0.1207, 0.3726, 0.7924], ["O", 0.2874, 0.054, 0.835], ["Er", 0.9485, 0.6494, 0.6258], ["O", 0.7817, 0.7198, 0.8966], ["O", 0.8863, 0.8747, 0.463], ["O", 0.4082, 0.7729, 0.672], ["Zr", 0.4371, 0.5277, 0.8198], ["Zr", 0.8835, 0.371, 0.5784], ["Er", 0.8762, 0.087, 0.6226], ["O", 0.2649, 0.0137, 0.5688], ["O", 0.0401, 0.0136, 0.4968], ["O", 0.4989, 0.2642, 0.5668], ["O", 0.5211, 0.7158, 0.9589], ["O", 0.5101, 0.9987, 0.5868], ["O", 0.7959, 0.4598, 0.6388], ["O", 0.4353, 0.3561, 0.859], ["O", 0.1974, 0.9974, 0.6647], ["Zr", 0.6389, 0.1225, 0.5475], ["Zr", 0.2014, 0.0366, 0.9003], ["O", 0.0256, 0.9989, 0.5849], ["O", 0.0267, 0.7582, 0.9399], ["Zr", 0.6604, 0.9565, 0.8145], ["O", 0.5236, 0.2341, 0.9445], ["O", 0.8193, 0.5015, 0.8221], ["O", 0.7362, 0.2828, 0.712], ["Zr", 0.7832, 0.489, 0.8891], ["O", 0.0295, 0.2279, 0.8259], ["Zr", 0.8963, 0.3806, 0.6913], ["O", 0.3728, 0.8781, 0.9917], ["Zr", 0.163, 0.8816, 0.6092], ["Zr", 0.6079, 0.1456, 0.7036], ["Er", 0.6675, 0.154, 0.9029], ["O", 0.971, 0.2323, 0.5506], ["O", 0.7935, 0.3055, 0.8868], ["O", 0.7024, 0.0409, 0.957], ["O", 0.0377, 0.5007, 0.6744], ["O", 0.015, 0.5597, 0.4945], ["O", 0.2274, 0.2072, 0.4937], ["Zr", 0.2924, 0.1153, 0.7119], ["Zr", 0.4119, 0.6238, 0.6295], ["O", 0.2724, 0.267, 0.6722], ["O", 0.7058, 0.5246, 0.9501], ["O", 0.9541, 0.3386, 0.7529], ["O", 0.2791, 0.5217, 0.6808], ["O", 0.2024, 0.0295, 0.9641], ["O", 0.2196, 0.2611, 0.587], ["Zr", 0.3782, 0.8737, 0.8379], ["O", 0.6146, 0.8242, 0.7072], ["O", 0.8717, 0.8864, 0.978], ["O", 0.8051, 0.7289, 0.5855], ["O", 0.8746, 0.3759, 0.4667], ["O", 0.7116, 0.2097, 0.4952], ["O", 0.2005, 0.5129, 0.9499], ["O", 0.9816, 0.9817, 0.7621], ["O", 0.4484, 0.198, 0.7401], ["Zr", 0.6574, 0.651, 0.5531], ["O", 0.7555, 0.7256, 0.5], ["O", 0.5223, 0.0284, 0.4999], ["O", 0.5926, 0.5659, 0.8629], ["O", 0.3143, 0.4168, 0.7824], ["O", 0.2157, 0.9882, 0.7521], ["O", 0.4449, 0.04, 0.6755], ["O", 0.5335, 0.2648, 0.6559], ["Er", 0.1217, 0.6173, 0.892], ["O", 0.0297, 0.4923, 0.5891], ["Zr", 0.4052, 0.4209, 0.5357], ["Zr", 0.1735, 0.3953, 0.6327], ["Er", 0.8986, 0.8641, 0.5408], ["O", 0.4063, 0.3443, 0.4625], ["O", 0.8633, 0.3717, 0.9876], ["Zr", 0.089, 0.897, 0.7119], ["O", 0.9961, 0.7371, 0.8479], ["O", 0.2835, 0.5057, 0.5942], ["O", 0.1985, 0.2123, 0.7655], ["O", 0.2711, 0.865, 0.8904], ["O", 0.0462, 0.9981, 0.8678], ["O", 0.1454, 0.425, 0.8581], ["O", 0.3774, 0.8929, 0.4623], ["O", 0.9415, 0.956, 0.6735], ["Er", 0.3834, 0.152, 0.6121], ["Zr", 0.6028, 0.7106, 0.9021], ["O", 0.2194, 0.2283, 0.8993], ["Zr", 0.0996, 0.0713, 0.8007], ["Zr", 0.3998, 0.8797, 0.5373], ["O", 0.9572, 0.4984, 0.9032], ["O", 0.2408, 0.7623, 0.5025], ["O", 0.5475, 0.8535, 0.8651]]}, "definitions": "The barrier for holes is the channel's valence edge less the insulator's, and that for electrons is the insulator's conduction edge less the channel's. By our own rule, the glass's valence edge passes over one filled level for every 20 anions, which in oxides usually puts it 0.2 to 0.7 eV under the highest, and with nitrogen can put it further. Its conduction edge passes over up to as many empty levels that are spread over fewer than ten atoms.", "run_times": ["r²SCAN and HSE06 on the channel's crystal in our DFT code (8 atoms): 26 s on 16 vCPUs (Intel Xeon).", "melt, quench and vibrations of the glass with PET-MAD, 6 runs (97 atoms): 1,962 to 2,021 s each on 4 vCPUs (AMD EPYC).", "r²SCAN relaxation of the glass in our DFT code, 6 runs (97 atoms): 93 to 653 s each on 16 vCPUs (AMD EPYC, Intel Xeon).", "levels of the glass in our DFT code, once with HSE06 and twice with dielectric-dependent PBE0, 6 runs (97 atoms): 244 to 417 s each on 16 vCPUs (AMD EPYC, Intel Xeon).", "melt and quench of the insulator on the channel with PET-MAD, 10 runs (218 atoms): 455 to 1,350 s each on 16 vCPUs (AMD EPYC, Intel Xeon).", "r²SCAN relaxation of the stack in our DFT code, 10 runs (218 atoms): 136 to 282 s each on 16 vCPUs (AMD EPYC, Intel Xeon)."]}